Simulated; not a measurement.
{"formula": "BaIr4Ge6", "space_group": "Fmm2", "property": "optical response and colour of a metal", "method": {"name": "r²SCAN", "program": "dft", "known_error": "In our tests on 21 metals, its reflectance near 633 nm missed the measured one by 4 percentage points in the median, but by 19 to 28 in copper, TiN and AuAl₂, and in an earlier test by 38 in VN."}, "notes": ["The spectrum is that of independent particles, without local fields or spin–orbit coupling. The free electrons' damping isn't calculated, but taken as 0.1 eV. The transitions between bands are smeared by 0.1 eV, and their lifetimes, which would smooth peaks and dips, are left out.", "A reflectance is a flat surface's at normal incidence, and the colour is that of its mirror reflection in daylight. They and ε are means over polarisations. The film is free-standing and has that mean ε, and the sunlight is AM1.5G. The sphere is far smaller than the wavelength, and a value for a range is a mean over photon energy.", "The lowest plasmon is taken as the first energy at which ε₁ rises through zero with an ε₂ under 2, or under 5 if that zero is sharp. The strongest peak of energy loss can lie far higher. Over 8 eV ε₁ often grazes zero, so the plasmon can be many eV wide, and another zero could have counted. Its energy hasn't been tested against measurement."], "structure": {"cell": {"a": 9.22, "b": 9.957, "c": 8.94}, "sites": [["Ba", "4a", 0, 0, 0], ["Ir", "8c", 0, 0.1801, 0.4172], ["Ir", "8d", 0.1648, 0, 0.5996], ["Ge", "8b", 0.25, 0.25, 0.0016], ["Ge", "8c", 0, 0.1793, 0.6998], ["Ge", "8d", 0.1693, 0, 0.3145]], "relaxed_in": "r²SCAN", "starting_structure": "a calculated one from the Alexandria database"}, "values": {"unscreened_plasma_energy_of_free_electrons_eV": 2.08, "least_unscreened_plasma_energy_over_polarisations_eV": 0.72, "polarisation_of_plasmon_and_onset": "along a", "lowest_plasmon_eV": 17.25, "interband_onset_eV": null, "reflectance_percent": {"450 nm": 48, "550 nm": 47, "633 nm": 47, "650 nm": 46}, "permittivity_at_633_nm": {"ε1": 20, "ε2": 16}, "interband_ε2": {"0.5 eV": 8.5, "0.75 eV": 7.6, "1 eV": 11, "1.25 eV": 9.5, "1.5 eV": 13, "2 eV": 17, "3 eV": 19, "5 eV": 11}, "colour_CIELAB": {"L*": 75, "a*": 0, "b*": 0, "C*": 0}, "sunlight_absorbed_by_an_opaque_piece_percent": 54, "daylight_through_a_10_nm_film_percent": 22, "width_of_hyperbolic_range_eV": 0.0, "absorption_of_a_small_sphere_in_water_um2_per_um3": {"400 to 700 nm": 7.9, "700 to 1350 nm": 2.8}, "mean_interband_ε2_from_800_to_2500_nm": 9.7}, "ground_state": {"method": "r²SCAN", "program": "dft", "energy_above_hull_meV_per_atom": 58, "magnetic_order": "none"}, "notes_on_the_results": {"notes": ["The free electrons' plasma energy is 2.08 eV (3.0 along a, 1.9 along b and 0.7 along c). The plasmon is given for light polarised along a, where the crystal conducts best. That polarisation's ε₁ first rises through zero at 0.66 eV, but with an ε₂ of 16 that is too damped to count as a plasmon. The lowest zero that is sharp, or has little loss, is the plasmon at 17.25 eV.", "Up to 8 eV, the mean ε₂ of the transitions between bands has a local peak of 20 at 2.5 eV. For light polarised along a, the ε₂ of the transitions between bands is already over 1 at 0.3 eV, the lowest energy that is looked at, so no onset is given. A clear window, in which it stays under 1 just above the plasmon, is looked for only where the plasmon lies under 5 eV.", "At 633 nm, depending on the polarisation, it reflects 46% along a, 50% along b and 46% along c, a contrast of 4 points.", "The absorption of a small sphere of it in water has no strong, clear peak between 0.5 and 5 eV, but rises to 47 μm² per μm³ by 5 eV. The sphere's plasmon needs ε₁ near −3.5 and a small ε₂.", "From 3.78 eV to 5.45 eV, ε₁ is negative for one polarisation and positive for another, and that is the widest of several such stretches. But to count as hyperbolic it has to be larger in size than ε₂ in both, and no such range is 0.05 eV wide. Within that stretch it comes nearest at 4.15 eV, where ε is −2.7 + 14i along a, −2.4 + 15i along b and 2.6 + 14i along c."]}, "run_times": {"this_property": ["r²SCAN single point with independent-particle optics (11 atoms, 7×7×7 k-mesh, 167 bands, k·p interpolation between the k-points): 4.5 min on 4 vCPUs (Intel Xeon)."]}}